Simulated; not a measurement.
{"formula": "LaRu3Si2", "space_group": "P6/mmm", "property": "Mössbauer parameters", "of": {"nucleus": "99Ru"}, "method": {"name": "r²SCAN", "program": "dft", "known_error": "In our tests its isomer shifts missed 11 measured ones by 0.06 mm/s on average, of a range of 1.9."}, "notes": ["The parameters are for atoms at rest. Velocities are for the γ ray of 89.4 keV. The coupling is eQVzz, for the excited level's tabulated quadrupole moment Q of +231 mb (Stone, IAEA, INDC(NDS)-0833, 2021).", "The isomer shift is against Ru metal, from the density at the nucleus by a straight line that is fitted to the measured shifts of 11 sites. Four of those are complex ions, which we calculated in salts of our own choice. We haven't compared this nucleus's calculated couplings with measured ones.", "Where the asymmetry is near 1, the signs and Vzz's axis say little."], "values": {"sites": {"Ru": {"isomer_shift_mm_per_s": -0.42, "quadrupole_coupling_mm_per_s": 0.58, "Vzz_1e21_V_per_m2": 7.49, "asymmetry": 0.82, "Vzz_axis": "along c"}}}, "structure": {"cell": {"a": 5.936, "c": 3.277}, "sites": [["La", "1a", 0, 0, 0], ["Ru", "3g", 0.5, 0, 0.5], ["Si", "2c", "1/3", "2/3", 0]], "relaxed_in": "r²SCAN", "starting_structure": "a calculated one from the Materials Project"}, "ground_state": {"method": "r²SCAN", "program": "dft", "energy_above_hull_meV_per_atom": 94, "magnetic_order": "none"}, "notes_on_the_results": {"notes": ["By Löwdin's projections, Ru's d orbitals hold 7.56 electrons, and dxy + dx²−y² − (dxz + dyz)/2 − dz² is +0.15, with z along the axis of Vzz. These counts move charge from anions to cations, so they compare only between sites with like neighbours, and to about 0.03 electron. A positive imbalance makes Vzz more positive, but uneven p orbitals, which aren't counted, often outweigh it."]}, "run_times": {"this_property": ["r²SCAN single point with electric field gradients, 2 runs (6 atoms): 15 s (2,299 k-points) and 23 s (4,900 k-points) on 4 vCPUs (AMD EPYC).", "r²SCAN single point (6 atoms, 1,215 k-points): 10 s on 4 vCPUs (AMD EPYC).", "Together these used 3.2 vCPU-minutes."]}}